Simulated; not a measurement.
{"formula": "Sr2Al2Br", "space_group": "R-3m", "property": "plasma frequency and Fermi velocity", "method": {"name": "r²SCAN+rVV10", "program": "The DFT code and BoltzTraP2 26.3.1", "known_error": "In our tests on 28 metals, its plasma frequencies missed the measured ones by 13% in the median and were mostly too high, most of all in the magnets Fe and FeSn, at 1.7 and 2.6 times the measured."}, "notes": ["BoltzTraP2 interpolated the bands from 144 irreducible k-points. The sums over the Fermi surface are at 300 K, without spin–orbit coupling. The plasma frequency is Drude's, unscreened. All electrons are taken to have one mean free path λ, which isn't calculated. Correlations that make electrons heavier are left out."], "values": {"plasma_frequency_eV": 2.24, "rms_fermi_velocity_1e5_m_per_s": 4.06, "resistivity_times_mean_free_path_1e-16_ohm_m2": 40.6, "lowest_plasma_frequency_eV": 1.49, "highest_plasma_frequency_eV": 2.53, "resistivity_times_mean_free_path_along_best_axis_1e-16_ohm_m2": 31.9, "resistivity_times_mean_free_path_along_worst_axis_1e-16_ohm_m2": 89.5}, "structure": {"cell": {"a": 4.488, "c": 25.677}, "sites": [["Sr", "6c", 0, 0, 0.4145], ["Al", "6c", 0, 0, 0.1706], ["Br", "3a", 0, 0, 0]], "relaxed_in": "r²SCAN+rVV10", "starting_structure": "a calculated one from the Alexandria database"}, "ground_state": {"method": "r²SCAN+rVV10", "program": "dft", "energy_above_hull_meV_per_atom": 0, "magnetic_order": "none"}, "notes_on_the_results": {"notes": ["The plasma frequency is 2.53 eV in the ab plane and 1.49 along c, with a root mean square of 2.24. On their own k-mesh, these sums have 0.35 states per eV and atom at the Fermi level.", "The resistivity times λ is 31.9 × 10⁻¹⁶ Ω m² in the ab plane and 89.5 along c, with a harmonic mean of 40.6."]}, "run_times": {"this_property": ["r²SCAN+rVV10 single point with band energies, 2 runs (5 atoms, 392 k-points): 11 s (bands at 66 k-points) and 14 s (bands at 144 k-points) on 4 vCPUs (Intel Xeon).", "r²SCAN+rVV10 single point with band energies (5 atoms, 392 k-points, bands at 320 k-points): 7 s on 16 vCPUs (Intel Xeon).", "BoltzTraP2, band interpolation and Boltzmann transport, 2 runs (5 atoms, 4 bands): 3 s (144 irreducible k-points) and 5 s (66 irreducible k-points) on 4 vCPUs (Intel Xeon).", "Together these used 4.1 vCPU-minutes."]}}